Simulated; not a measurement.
{"formula": "Rb2KTlI4", "space_group": "P2/m", "property": "refractive index and optical absorption", "method": {"name": "r²SCAN with spin–orbit coupling, by independent particles, with the shift that would give HSE06's gap without the coupling, and without excitons, local fields or phonons", "program": "dft", "known_error": "In our tests it missed 15 measured gaps of compounds of Tl, Pb or Bi by 0.4 eV on average, mostly too low, and eight refractive indices were 4% too high."}, "notes": ["Each transition is smeared by 0.1 eV, which limits how well an onset is placed.", "In our tests on five halides of Tl or Pb, HSE06's gap with the coupling was 0.4 to 1.0 eV narrower than the measured one.", "The remaining notes are on the crystal's structure and ground state.", "Without spin–orbit coupling, the gap in r²SCAN+rVV10 of a halide of Tl or Pb is typically about 10% too narrow.", "With spin–orbit coupling a gap in r²SCAN+rVV10 is usually too narrow, so it needn't be nearer the real one than the gap without."], "values": {"refractive_index_at_long_wavelengths": 1.87, "electronic_permittivity": 3.49, "refractive_index_at_589_nm": 1.94, "refractive_index_at_589_nm_by_polarisation": {"nearly perpendicular to the bc plane": 1.93, "at 3° from c": 1.94, "along b": 1.95}, "birefringence_at_long_wavelengths": 0.011, "birefringence_at_589_nm": 0.015, "abbe_number": 16, "onset_of_direct_absorption_at_1_per_μm_eV": 3.86, "onset_above_band_gap_eV": 0.02, "onset_of_direct_absorption_at_10_per_μm_eV": 4.1, "direct_absorption_at_589_nm_per_μm": 0, "efficiency_of_an_ideal_solar_cell_0.5_μm_thick_by_direct_absorption_percent": 0.1}, "structure": {"cell": {"a": 8.747, "b": 5.044, "c": 8.756, "beta": 109.39}, "sites": [["Rb", "1a", 0, 0, 0], ["Rb", "1f", 0, 0.5, 0.5], ["K", "1e", 0.5, 0.5, 0], ["Tl", "1g", 0.5, 0, 0.5], ["I", "2m", 0.2622, 0, 0.7542], ["I", "2n", 0.2618, 0.5, 0.2535]], "relaxed_in": "r²SCAN+rVV10", "starting_structure": "a calculated one from the Alexandria database"}, "ground_state": {"method": "r²SCAN+rVV10", "program": "dft", "energy_above_hull_meV_per_atom": 9, "magnetic_order": "none"}, "notes_on_the_results": {"notes": ["Every transition is moved up by 0.34 eV, which without the coupling would make the least direct gap 4.28 eV, as in HSE06. The coupling narrows r²SCAN's least direct gap by 0.42 eV, to 3.52 eV, which the shift makes 3.86 eV. It narrows r²SCAN's band gap by 0.40 eV, and the same change turns the 4.24 eV in HSE06 into 3.84 eV.", "The polarisations' onsets lie close together: their spread, from where one reaches 1 per μm to where all do, is 0.02 eV.", "Up to 11 eV, the mean ε₂, smoothed by 0.1 eV, has peaks of 2.6 at 4.4 eV, 3.3 at 5.0 eV and 4.3 at 6.8 eV.", "Without the coupling, by the same functional and shift, absorption would reach 1 per μm at 4.30 eV, which is 0.06 eV above its band gap of 4.24 eV; the spread between polarisations would be 0.27 eV; the index at 589 nm would be 1.91; the Abbe number would be 19.3; a film's efficiency would be 0.0%."]}, "run_times": {"this_property": ["r²SCAN single point, 2 runs (8 atoms): 17 s (32 k-points) and 55 s (120 k-points) on 4 vCPUs (Intel Xeon).", "r²SCAN single point with band energies, 2 runs (8 atoms, 32 k-points): 25 s (bands at 33 k-points) and 32 s (bands at 47 k-points) on 4 vCPUs (Intel Xeon).", "HSE06 single point with band energies (8 atoms, 18 k-points, bands at 7 k-points): 19 s on 16 vCPUs (Intel Xeon).", "r²SCAN+SOC single point with band energies (8 atoms, 32 k-points, with a search for the band edges over many further k-points): 6 s on 16 vCPUs (AMD EPYC).", "r²SCAN+SOC single point with independent-particle optics (8 atoms, 45 k-points, 1,215-point k-mesh for the optics, 228 bands): 12 min on 16 vCPUs (Intel Xeon).", "r²SCAN single point with independent-particle optics (8 atoms, 45 k-points, 1,215-point k-mesh for the optics, 114 bands): 95 s on 16 vCPUs (Intel Xeon).", "r²SCAN single point with independent-particle optics (8 atoms, 54 k-points, 114 bands, k·p interpolation between the k-points): 2.4 min on 4 vCPUs (Intel Xeon).", "Together these used 3.9 vCPU-hours."]}}